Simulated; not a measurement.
{"formula": "Rb2SmAcSe4", "space_group": "P2/m", "property": "refractive index and optical absorption", "method": {"name": "r²SCAN+rVV10 by independent particles, moved to HSE06's gap, without excitons, local fields, phonons or spin–orbit coupling", "program": "our DFT code", "known_error": "We have no test with 4f electrons held in the core, and in our tests on 54 other crystals with direct gaps over 1.2 eV, it missed the refractive index measured below the gap by 3% on average."}, "notes": ["The 4f electrons of Sm are held in the core, so every transition from or to them is missing, and the real crystal can absorb light below these onsets.", "Spin–orbit coupling, which is left out, may lower the onsets.", "The onsets share the error of HSE06's gap. In our tests on six semiconductors with 4f electrons in the core, HSE06's gap was narrower than the measured one, mostly an edge of absorption, by 0.35 eV on average and by up to 0.6.", "The remaining notes are on the crystal's structure and ground state.", "Sm is calculated as trivalent, with its 4f electrons held in the core, so their moment and levels are left out. Its PAW file is pslibrary's, regenerated with an added f projector that was set by agreement with VASP.", "Sm's empty 4f level may really lie below the conduction band, and narrow the gap.", "The gap in r²SCAN+rVV10 is usually too narrow, unless a real 4f level lies inside it."], "structure": {"cell": {"a": 7.683, "b": 4.428, "c": 8.311, "beta": 107.85}, "sites": [["Rb", "1a", 0, 0, 0], ["Rb", "1e", 0.5, 0.5, 0], ["Sm", "1f", 0, 0.5, 0.5], ["Ac", "1g", 0.5, 0, 0.5], ["Se", "2m", 0.2217, 0, 0.7027], ["Se", "2n", 0.2498, 0.5, 0.2913]], "relaxed_in": "r²SCAN+rVV10", "starting_structure": "a calculated one from the Alexandria database"}, "values": {"refractive_index_at_long_wavelengths": 2.22, "electronic_permittivity": 4.91, "refractive_index_at_589_nm": 2.35, "refractive_index_at_589_nm_by_polarisation": {"perpendicular to the ab plane": 2.25, "along b": 2.4, "along a": 2.4}, "birefringence_at_long_wavelengths": 0.109, "birefringence_at_589_nm": 0.148, "abbe_number": 11, "onset_of_direct_absorption_at_1_per_μm_eV": 3.22, "onset_above_band_gap_eV": 0.3, "onset_of_direct_absorption_at_10_per_μm_eV": 3.47, "direct_absorption_at_589_nm_per_μm": 0, "efficiency_of_an_ideal_solar_cell_0.5_μm_thick_by_direct_absorption_percent": 2.6}, "ground_state": {"method": "r²SCAN+rVV10", "program": "our DFT code", "energy_above_hull_meV_per_atom": 13, "magnetic_order_without_4f_moments": "none"}, "notes_on_the_results": {"notes": ["Every transition is moved up by 0.48 eV, which makes the least direct gap 2.94 eV, as in HSE06. The band gap in HSE06 is 2.92 eV, and without phonons nothing is absorbed between the two.", "The transition across r²SCAN+rVV10's least direct gap, at Γ, is weak: its Kane energy 2|p|²/m is 0.03 eV, as a mean over polarisations. That is summed over the 2 transitions within about 0.03 eV of the lowest. The first transition at that point whose mean Kane energy is 1 eV or more lies 0.47 eV higher.", "Some polarisation reaches 1 per μm at 3.16 eV, and at 3.28 eV all of them do, a spread of 0.11 eV. The first polarisation lies along b and the last nearly perpendicular to the ab plane, 90° apart.", "Up to 10 eV, the mean ε₂, smoothed by 0.1 eV, has peaks of 5.6 at 4.2 eV and 7.8 at 6.7 eV.", "Sunlight (AM1.5G) offers 2.3 mA/cm² above the band gap of 2.92 eV, of which a film 500 nm thick on a mirror, with no reflection at its front, absorbs 1.1. With only the radiative loss of a perfect absorber with that gap, a film's efficiency would be 2.6%."]}, "run_times": {"this_property": ["Our DFT code, HSE06 single point with band energies (8 atoms, 45 k-points, bands at 8 k-points): 6.7 min on 16 vCPUs (Intel Xeon).", "Our DFT code, r²SCAN+rVV10 single point with independent-particle optics, 2 runs (8 atoms, 72 k-points): 46 s (1 k-point for the optics, 34 empty bands) and 11 min (64 empty bands, k·p interpolation between the k-points) on 4 vCPUs (Intel Xeon).", "Together these used 2.6 vCPU-hours."]}}